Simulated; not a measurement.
{"formula": "MgGeO3", "space_group": "R-3", "property": "shifts of the vibrations at Γ with pressure", "method": {"name": "harmonic modes at Γ, from force constants by perturbation theory in r²SCAN, in cells with 2% less and more volume, with the shape and atoms relaxed", "program": "The DFT code, with our own scripts for the modes and their slopes", "known_error": "In our tests on 14 insulators without moments, half of 62 measured slopes, all under 10 cm⁻¹ per GPa, were met within 0.4, and nine in ten within 1.1."}, "notes": ["A Grüneisen parameter is −d ln ν/d ln V, and a slope is that times the frequency over the bulk modulus, both at zero pressure and 0 K.", "Polar modes are taken at their transverse frequencies.", "In our tests, two codes' Grüneisen parameters differed by up to 0.15 for lines above 170 cm⁻¹, and mostly by up to 0.4 for those from 90 to 150, and none under 90 was compared.", "The remaining notes are on the crystal's structure and ground state.", "The measured crystal that matches it was made under high pressure, and may be only metastable at normal pressure.", "A real form can lie above another if it is made at high pressure or temperature. DFT can also misrank two forms, as r²SCAN puts rutile above anatase, and hcp Co above bcc.", "The gap in r²SCAN is typically 20 to 30% too narrow, by our tests."], "caution": "The crystal's structure or ground state is in some doubt; see the notes after the results.", "values": {"highest_mode_slope_cm-1_per_GPa": 4.4, "highest_mode_gruneisen_parameter": 1.15, "least_gruneisen_parameter_of_modes_from_50_cm-1": 0.74, "modes": [{"frequency_cm-1": 204, "symmetry": "Ag", "allowed_in": "Raman", "gruneisen_parameter": 1.34, "slope_cm-1_per_GPa": 1.5, "kinetic_energy_and_motion": "Ge 87%"}, {"frequency_cm-1": 291, "symmetry": "Eu", "allowed_in": "infrared", "gruneisen_parameter": 1.77, "slope_cm-1_per_GPa": 2.8, "kinetic_energy_and_motion": "Mg 60%, Ge 32%"}, {"frequency_cm-1": 309, "symmetry": "Ag", "allowed_in": "Raman", "gruneisen_parameter": 1.75, "slope_cm-1_per_GPa": 2.9, "kinetic_energy_and_motion": "Mg 85%"}, {"frequency_cm-1": 311, "symmetry": "Au", "allowed_in": "infrared", "gruneisen_parameter": 1.86, "slope_cm-1_per_GPa": 3.1, "kinetic_energy_and_motion": "O 51%, Mg 49%"}, {"frequency_cm-1": 316, "symmetry": "Eg", "allowed_in": "Raman", "gruneisen_parameter": 1.28, "slope_cm-1_per_GPa": 2.2, "kinetic_energy_and_motion": "O 66%, Mg 23%"}, {"frequency_cm-1": 330, "symmetry": "Eg", "allowed_in": "Raman", "gruneisen_parameter": 0.74, "slope_cm-1_per_GPa": 1.3, "kinetic_energy_and_motion": "Ge 63%, O 29%"}, {"frequency_cm-1": 370, "symmetry": "Eu", "allowed_in": "infrared", "gruneisen_parameter": 1.4, "slope_cm-1_per_GPa": 2.8, "kinetic_energy_and_motion": "O 77%, Mg 16%"}, {"frequency_cm-1": 380, "symmetry": "Eg", "allowed_in": "Raman", "gruneisen_parameter": 1.33, "slope_cm-1_per_GPa": 2.7, "kinetic_energy_and_motion": "Mg 52%, O 33%"}, {"frequency_cm-1": 447, "symmetry": "Au", "allowed_in": "infrared", "gruneisen_parameter": 1.31, "slope_cm-1_per_GPa": 3.1, "kinetic_energy_and_motion": "O 48%, Mg 33%, Ge 18%"}, {"frequency_cm-1": 450, "symmetry": "Ag", "allowed_in": "Raman", "gruneisen_parameter": 1.2, "slope_cm-1_per_GPa": 2.9, "kinetic_energy_and_motion": "O 97%"}, {"frequency_cm-1": 475, "symmetry": "Eg", "allowed_in": "Raman", "gruneisen_parameter": 1.37, "slope_cm-1_per_GPa": 3.5, "kinetic_energy_and_motion": "O 74%; stretches Ge–O"}, {"frequency_cm-1": 511, "symmetry": "Eu", "allowed_in": "infrared", "gruneisen_parameter": 1.68, "slope_cm-1_per_GPa": 4.6, "kinetic_energy_and_motion": "O 86%; stretches Ge–O"}, {"frequency_cm-1": 531, "symmetry": "Au", "allowed_in": "infrared", "gruneisen_parameter": 1.2, "slope_cm-1_per_GPa": 3.4, "kinetic_energy_and_motion": "O 69%, Ge 30%; stretches Ge–O"}, {"frequency_cm-1": 588, "symmetry": "Eu", "allowed_in": "infrared", "gruneisen_parameter": 1.36, "slope_cm-1_per_GPa": 4.3, "kinetic_energy_and_motion": "O 96%; stretches Ge–O"}, {"frequency_cm-1": 607, "symmetry": "Ag", "allowed_in": "Raman", "gruneisen_parameter": 1.18, "slope_cm-1_per_GPa": 3.8, "kinetic_energy_and_motion": "O 98%; stretches Ge–O"}, {"frequency_cm-1": 671, "symmetry": "Au", "allowed_in": "infrared", "gruneisen_parameter": 1.15, "slope_cm-1_per_GPa": 4.1, "kinetic_energy_and_motion": "O 98%; stretches Ge–O"}, {"frequency_cm-1": 711, "symmetry": "Eg", "allowed_in": "Raman", "gruneisen_parameter": 1.27, "slope_cm-1_per_GPa": 4.8, "kinetic_energy_and_motion": "O 97%; stretches Ge–O"}, {"frequency_cm-1": 714, "symmetry": "Ag", "allowed_in": "Raman", "gruneisen_parameter": 1.15, "slope_cm-1_per_GPa": 4.4, "kinetic_energy_and_motion": "O 99%; stretches Ge–O"}], "bulk_modulus_GPa": 186, "percent_change_of_axes_for_1_percent_of_volume": {"a": 0.28, "c": 0.43}}, "measured": ["The measured highest zone-centre phonon that isn't an LO mode is 722 cm⁻¹, by Raman and infrared spectroscopy, on a polycrystal (Ross and Navrotsky, American Mineralogist, 1988).", "A measured frequency includes anharmonicity, which a harmonic one leaves out, and a mode that the measurement doesn't see can lie higher.", "Measured: bulk modulus 187 GPa (ilmenite).", "Measured: bulk modulus 187 GPa (ilmenite, cubic-anvil XRD)."], "structure": {"cell": {"a": 4.943, "c": 13.749}, "sites": [["Mg", "6c", 0, 0, 0.1415], ["Ge", "6c", 0, 0, 0.3463], ["O", "18f", 0.0175, 0.3759, 0.9227]], "relaxed_in": "r²SCAN", "starting_structure": "a measured one from the Crystallography Open Database"}, "ground_state": {"method": "r²SCAN", "program": "dft", "energy_above_hull_meV_per_atom": 9, "magnetic_order": "none"}, "notes_on_the_results": {"notes": ["A separate calculation of its harmonic spectrum, by frozen waves, found no imaginary mode at its own wavevectors.", "The remaining notes are on the crystal's structure and ground state.", "The crystal lies 9 meV per atom above another structure of this formula, a measured one (COD 9000963) in space group C2/c."]}, "run_times": {"this_property": ["r²SCAN relaxation in a fixed cell, 5 runs (10 atoms, 432 k-points): from 8 s (1 step) to 10 s (4 steps) on 16 vCPUs (AMD EPYC), summing to 43 s.", "r²SCAN DFPT Γ-point phonons with their ground state, 3 runs (10 atoms, 100 k-points): 9 to 11 s each on 16 vCPUs (AMD EPYC), summing to 31 s.", "Together these used 20 vCPU-minutes."]}}